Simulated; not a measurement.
{"material": "AlN with Y on 16.7% of the cation sites, as a (0001) film at +3% biaxial strain", "series": ["AlN with 8 X on cation sites, in a cell of 48 formula units, as a film at +3% strain: the element X changes", "AlN with n Y on cation sites, in a cell of 48 formula units, as a film at +3% strain: the number n changes", "AlN with 8 Y on cation sites, in a cell of 48 formula units, as a film: the strain changes", "Wurtzites with 8 Y on cation sites, in a cell of 48 formula units, as a film at +3% strain: the host changes"], "method": "Plane-wave PAW DFT in our DFT code, with static nuclei, in a neutral periodic cell of 48 formula units, Al40Y8N48. Structures were searched with the learned potential PET-MAD, which also proposed the steps, and relaxed on r²SCAN+rVV10's forces at the k-point (¼, ¼, ¼). Values in r²SCAN, PBEsol and LDA are each relaxed again in that functional, on its own lattice, and HSE06's are single points on the r²SCAN+rVV10 structures. Energies, gaps and charges are taken on four k-points that include Γ, after a search for lower electronic states, which also tries spin in the main method, and in the others if the gap is narrow. A gap is between the last filled and the first empty level there, a defect's included. The smooth cutoff is centred at 570 eV, or 510 eV in HSE06. The film is a bulk cell with no surfaces, whose plane is held at this strain from the same composition's stress-free wurtzite phase (positive is tensile). Its height is free. The cations are in one fixed quasi-random arrangement. Coordinations are Hoppe's effective ones, with their weighted bond lengths. The layered structure is the wurtzite's own cell, relaxed with each column's mean buckling held at zero, so it needn't be a minimum. Two cells' levels are lined up by the mean electrostatic potential at their N atoms. There is no vibrational, surface or interface energy.", "known_errors": ["The checks against measurements give mean differences, for r²SCAN+rVV10 unless another method is named. Our marks were set beforehand. A value's is in brackets, and changes between compositions or stresses have to be within 50% of their size, with 80% going the right way.", "The lattice constant a, against AlScN and GaScN films: 0.8% off on 13 values (mark 1%); the changes are 31% off; 9 of 9 go the right way. This met our marks.", "The ratio c/a, against AlScN, AlBN, GaScN and ZnMgO films: 0.9% off on 20 values (mark 1.5%); the changes are 33% off; 12 of 12 go the right way. This met our marks.", "The HSE06 gap, against AlScN, AlBN, AlYN and ZnMgO films: 12% off on 13 values (mark 10%); the changes are 39% off; 7 of 8 go the right way. This missed our marks.", "The dopant's share past which rock salt is lower than wurtzite, against where it first appears in films: 33% off on 4 values (mark 25%). This missed our marks. It's 49% against 35 to 40% in AlScN, 37% against 58% in ZnMgO, and 19% against 30% in AlCrN.", "Other dopants weren't checked, nor the effects of vacancies or strain.", "VASP's r²SCAN+rVV10 differs by 1% on 7 energies (of 339 meV per formula unit on average).", "In undoped crystals, on 33 energies (of 350 meV per formula unit on average), the differences from the RPA are 3% for r²SCAN+rVV10, 5% for r²SCAN, 9% for PBEsol, 6% for LDA and 4% for HSE06.", "A doped cell's stress-free phases are searched twice, the second time harder. So a lower form may remain.", "Another quasi-random arrangement of the dopants changed 36 energies between phases by 5% on average, and 27 meV per formula unit at most."], "energy_over_the_wurtzite_phase_meV_per_formula_unit": {"layered hexagonal (held flat)": {"r²SCAN+rVV10": 222.4, "r²SCAN": 229.3, "PBEsol": 181.8, "LDA": 183.6, "HSE06": 216.9, "methods_agree_on_the_sign": "yes"}}, "lowest_of_these": {"r²SCAN+rVV10": "wurtzite", "r²SCAN": "wurtzite", "PBEsol": "wurtzite", "LDA": "wurtzite", "HSE06": "wurtzite"}, "changes": {"from": "AlN with Y on 16.7% of the cation sites, as a (0001) film at 0% biaxial strain", "the layered hexagonal (held flat) phase's energy over the wurtzite phase's, in meV per formula unit": {"r²SCAN+rVV10": -176.8, "r²SCAN": -172.8, "PBEsol": -173.5, "LDA": -180.7, "HSE06": -173.9, "methods_agree_on_the_sign": "yes"}, "the wurtzite phase's gap, in eV": {"r²SCAN+rVV10": -0.32, "r²SCAN": -0.32, "PBEsol": -0.33, "LDA": -0.3, "HSE06": -0.38, "methods_agree_on_the_sign": "yes"}, "the wurtzite phase's last filled and first empty levels, in eV": {"HSE06": [0.19, -0.19]}}, "phases": {"wurtzite": {"search": "PET-MAD relaxed 17 starts, of which 17 kept this phase, and r²SCAN+rVV10 refined 1.", "r²SCAN+rVV10": {"a_A": 3.321, "c_A": 4.948, "c_over_a": 1.49, "mean_u": 0.3983, "least_and_most_buckling_of_a_column_A": [0.11, 0.61], "volume_per_cation_site_A3": 23.63, "by_element": {"Al": {"coordination": 3.9, "bond_A": 1.932, "bader_charge_e": 2.48}, "Y": {"coordination": 4.2, "bond_A": 2.246, "bader_charge_e": 1.99}, "N": {"coordination": 3.7, "bond_A": 1.951, "bader_charge_e": -2.4}}, "mean_stress_in_the_plane_GPa": 9.8}, "r²SCAN": {"a_A": 3.325, "c_A": 4.959}, "PBEsol": {"a_A": 3.327, "c_A": 4.933}, "LDA": {"a_A": 3.302, "c_A": 4.891}, "gap_eV": {"r²SCAN+rVV10": 3.56, "r²SCAN": 3.58, "PBEsol": 2.92, "LDA": 3.11, "HSE06": 4.27}}, "layered hexagonal (held flat)": {"r²SCAN+rVV10": {"a_A": 3.321, "c_A": 4.483, "c_over_a": 1.35, "mean_u": 0.5, "least_and_most_buckling_of_a_column_A": [0.0, 0.0], "volume_per_cation_site_A3": 21.41, "by_element": {"Al": {"coordination": 3.8, "bond_A": 1.909, "bader_charge_e": 2.51}, "Y": {"coordination": 4.7, "bond_A": 2.197, "bader_charge_e": 1.95}, "N": {"coordination": 3.7, "bond_A": 1.929, "bader_charge_e": -2.42}}, "mean_stress_in_the_plane_GPa": -9.7}, "r²SCAN": {"a_A": 3.325, "c_A": 4.497}, "PBEsol": {"a_A": 3.327, "c_A": 4.464}, "LDA": {"a_A": 3.302, "c_A": 4.421}, "gap_eV": {"r²SCAN+rVV10": 2.47, "r²SCAN": 2.51, "PBEsol": 2.02, "LDA": 1.96, "HSE06": 3.18}, "last_filled_and_first_empty_levels'_shifts_from_the_wurtzite_phase_eV": {"HSE06": [1.06, -0.03]}}}, "r²SCAN+rVV10_structure_of_the_wurtzite_phase": {"cell_A": [[9.962, 0.0, 0.0], [0.0, 11.503, 0.0], [0.0, 0.0, 9.897]], "fractional_positions": {"Al": "0.0031 0.0008 0.0011; 0.1616 0.2466 0.9989; 0.9966 0.1610 0.2501; 0.1594 0.4075 0.2463; 0.9922 0.0006 0.5027; 0.1547 0.2507 0.5004; 0.9973 0.1661 0.7504; 0.1602 0.4090 0.7553; 0.0109 0.5060 0.9964; 0.1564 0.7568 0.0026; 0.0049 0.6755 0.2522; 0.1526 0.9230 0.2484; 0.9934 0.4983 0.5088; 0.1511 0.7594 0.5049; 0.9951 0.6693 0.7510; 0.1567 0.9229 0.7560; 0.3271 0.9993 0.0049; 0.4998 0.2510 0.0069; 0.3281 0.1754 0.2456; 0.5072 0.3998 0.2526; 0.5054 0.2419 0.4955; 0.3290 0.1580 0.7551; 0.3306 0.4880 0.0132; 0.4956 0.7556 0.9978; 0.5083 0.9254 0.2555; 0.5135 0.7559 0.5119; 0.4974 0.9194 0.7507; 0.8337 0.2491 0.9946; 0.6715 0.1587 0.2569; 0.6762 0.9971 0.5060; 0.8338 0.2502 0.5074; 0.6678 0.1652 0.7445; 0.8413 0.4199 0.7568; 0.6625 0.4976 0.9979; 0.8488 0.7525 0.9993; 0.8405 0.9203 0.2565; 0.6799 0.5013 0.5123; 0.8351 0.7495 0.5076; 0.6787 0.6736 0.7571; 0.8441 0.9140 0.7481", "Y": "0.3295 0.0032 0.4838; 0.5051 0.4032 0.7402; 0.3265 0.6735 0.2353; 0.3264 0.4903 0.4758; 0.3264 0.6716 0.7421; 0.6701 0.0010 0.9859; 0.8437 0.4123 0.2388; 0.6702 0.6728 0.2382", "N": "0.9970 0.0046 0.1936; 0.1563 0.2460 0.1907; 0.9943 0.1634 0.4461; 0.1297 0.4040 0.4360; 0.9979 0.0057 0.6949; 0.1622 0.2449 0.6971; 0.9979 0.1648 0.9426; 0.1662 0.4109 0.9492; 0.0288 0.5191 0.1856; 0.1460 0.7696 0.1905; 0.9972 0.6635 0.4480; 0.1378 0.9126 0.4381; 0.0029 0.5009 0.7035; 0.1376 0.7670 0.6955; 0.0039 0.6663 0.9417; 0.1647 0.9205 0.9501; 0.3300 0.0057 0.2092; 0.5049 0.2384 0.1992; 0.3276 0.1968 0.4354; 0.5305 0.4041 0.4552; 0.3250 0.9954 0.7089; 0.4956 0.2153 0.6839; 0.3318 0.1664 0.9513; 0.4941 0.4144 0.9632; 0.3346 0.4699 0.2145; 0.4989 0.7787 0.1840; 0.3322 0.6925 0.4749; 0.5248 0.9114 0.4478; 0.3128 0.4852 0.6967; 0.5246 0.7609 0.7029; 0.3279 0.6605 0.9800; 0.4763 0.9113 0.9398; 0.6728 0.9991 0.2114; 0.8320 0.2255 0.1865; 0.6731 0.1616 0.4511; 0.8342 0.4156 0.4656; 0.6738 0.9986 0.7084; 0.8334 0.2523 0.7002; 0.6636 0.1917 0.9339; 0.8404 0.4190 0.9569; 0.6492 0.4875 0.1863; 0.8571 0.7645 0.1906; 0.6709 0.6645 0.4647; 0.8349 0.9140 0.4522; 0.6899 0.5125 0.7070; 0.8373 0.7521 0.6992; 0.6706 0.6705 0.9572; 0.8596 0.9073 0.9375"}}, "run_times": ["one phase's search with PET-MAD, and its r²SCAN+rVV10 relaxations in our DFT code (96 atoms): 133 s on 4 vCPUs (AMD EPYC).", "one phase's search with PET-MAD, and its r²SCAN+rVV10 relaxations in our DFT code (96 atoms): 184 s on 8 vCPUs (AMD EPYC).", "one phase's r²SCAN+rVV10 relaxations in our DFT code as a clamped film, with starts and steps from PET-MAD (96 atoms): 210 s on 8 vCPUs (Intel Xeon).", "one route's r²SCAN+rVV10 relaxations and elastic bands in our DFT code, with starts and steps from PET-MAD (96 atoms): 663 s on 8 vCPUs (AMD EPYC).", "r²SCAN+rVV10 single points in our DFT code, with a search for lower electronic states and Bader charges (96 atoms): 474 s on 8 vCPUs (Intel Xeon).", "the phases, bands and saddle relaxed again in r²SCAN, in our DFT code, with steps from PET-MAD (96 atoms): 400 s on 8 vCPUs (AMD EPYC).", "r²SCAN single points in our DFT code, with a search for lower electronic states (96 atoms): 229 s on 8 vCPUs (Intel Xeon).", "the phases, bands and saddle relaxed again in PBEsol, in our DFT code, with steps from PET-MAD (96 atoms): 322 s on 8 vCPUs (AMD EPYC).", "PBEsol single points in our DFT code, with a search for lower electronic states (96 atoms): 43 s on 8 vCPUs (AMD EPYC).", "the phases, bands and saddle relaxed again in LDA, in our DFT code, with steps from PET-MAD (96 atoms): 292 s on 8 vCPUs (Intel Xeon).", "LDA single points in our DFT code, with a search for lower electronic states (96 atoms): 30 s on 8 vCPUs (AMD EPYC).", "HSE06 single points in our DFT code, with a search for lower electronic states (96 atoms): 24 s on one H100."]}